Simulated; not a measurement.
{"formula": "TbPO4", "space_group": "I4_1/amd", "property": "point defect", "of": {"defect": "Er on Tb's site"}, "method": {"name": "HSE06 supercell at one k-point, with the atoms held where r²SCAN left them after a search in PBEsol, and corrected for its size, with the 4f electrons of Er held in the core, as many as Er³⁺ has", "program": "VASP 6.6.1, with our DFT code for the band gap and the permittivities, and pydefect 0.10.1 for the correction", "known_error": "This sort of defect wasn't checked systematically, but donors' levels deeper than 0.1 eV were 0.3 eV from measured ones on average, and anion vacancies' 0.5 eV; any level at which the 4f shell of Er gains or loses an electron is missing, and so is any charge that needs one."}, "notes": ["Charges from +2 to −2 were calculated, in a supercell of 72 atoms whose images lie 9.8 Å apart. There, at one mean-value k-point, away from Γ, VASP relaxed 16 defect structures with PBEsol, and then, with r²SCAN, the best at each charge that the defect held. A relaxation stops, often at its first step in the second functional, once it is predicted to gain under 4 meV more in the first or 8 meV in the second, and that gain is counted. One that runs out of steps may have up to 50 meV left. The size correction (after Kumagai and Oba) uses a static permittivity of 8.1 to 9.1 by axis.", "An electron that might trap itself beside it wasn't sought.", "The remaining notes are on the crystal's structure and ground state.", "Tb is calculated as trivalent, with its 4f electrons held in the core, so their moment and levels are left out. Its PAW file is pslibrary's, regenerated with an added f projector that was set by agreement with VASP.", "Tb's filled 4f level can really lie above the anions' bands, and narrow the gap greatly.", "The gap in r²SCAN is usually too narrow, unless a real 4f level lies inside it."], "caution": "Some of these results are doubtful; see the notes after them.", "structure": {"origin_choice": 2, "cell": {"a": 6.925, "c": 6.044}, "sites": [["Tb", "4a", 0, 0.75, 0.125], ["P", "4b", 0, 0.25, 0.375], ["O", "16h", 0, 0.0757, 0.2164]], "relaxed_in": "r²SCAN", "starting_structure": "a measured one from the Crystallography Open Database"}, "values": {"stable_charges": null, "transition_levels": null}, "ground_state": {"method": "r²SCAN", "program": "our DFT code", "energy_above_hull_meV_per_atom": 0, "magnetic_order_without_4f_moments": "none"}, "notes_on_the_results": {"notes": ["VASP then ran HSE06 on four of the defect's structures and on the perfect cell, with the atoms held. Those are the states that were stable in r²SCAN or might become so, and the hybrid hasn't tested any other charge. The valence-band top is the perfect cell's highest level, moved by r²SCAN's step from its k-point to the true top, and the gap of 7.9 eV is HSE06's by our DFT code. The 4f electrons of Tb are held in the core, so any band edge, level or trapping that they would bring is left out.", "Its levels in HSE06 aren't settled, since the study in r²SCAN, with self-interaction taken out, traps a hole on it, and the hybrid binds it less than that study does, and by under 0.6 eV if at all, on a structure from that study.", "Counting from the valence-band top, the study from r²SCAN's energies, in the same gap, has (+1/0) at 0.55 eV; (0/−2) at 7.04 eV. That study's energy at a charge of +1 isn't plain r²SCAN's, whose self-interaction tends to spread a carrier. The trapped hole's energy is taken from its orbital, as calculated in the same structure without that carrier. Not all of that study's levels are settled.", "These further numbers aren't settled. By HSE06's own states, at +1, 0, −1 and −2, (+1/0) lies 0.17 eV inside the valence band, and (0/−2) lies 0.77 eV below the conduction-band bottom. The energy of so spread a hole depends on the cell. At its one k-point, the perfect crystal's highest filled level lies 0.12 eV below the valence-band top, and the hole gains up to 0.15 eV by exchange with itself.", "The remaining notes are on the crystal's structure and ground state.", "Only estimates put some other structures of this formula higher, so one may still be lower. They rest partly on a stored DFT result in VASP's r²SCAN, shifted by a fit to the scale of our DFT code's r²SCAN, and partly on a structure that a learned potential relaxed, and DFT didn't."]}, "run_times": {"this_property": ["Our DFT code, r²SCAN single point (12 atoms, 4×4×4 k-mesh): 8 s on 4 vCPUs (Intel Xeon).", "Our DFT code, HSE06 single point with band energies (12 atoms, 32 k-points, bands at 2 k-points): 18 s on 16 vCPUs (Intel Xeon).", "Our DFT code, r²SCAN single point with band energies (12 atoms, 5×5×5 k-mesh, bands at 4 k-points): 9 s on 4 vCPUs (Intel Xeon).", "Our DFT code, r²SCAN DFPT Γ-point phonons, permittivity and Born charges with their ground state (12 atoms, 4×4×4 k-mesh): 43 s on 16 vCPUs (AMD EPYC).", "pydefect, finite-size charge corrections, 23 runs: 1 to 3 s each on 4 vCPUs, summing to 53 s.", "Its runs, timed or not, include those on the perfect crystal, and the semilocal search for the defect's structures."]}}